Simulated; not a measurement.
{"formula": "K3MnF6", "space_group": "P2_1/c", "property": "band gap and magnetic moments under pressure", "method": {"name": "r²SCAN+U (U = 1.7 eV on Mn), from cells of slightly less and more volume with the shape and atoms relaxed, at 0 K", "program": "dft", "known_error": "In our tests of r²SCAN on nine mostly stiff crystals without moments, the gap's dE/d ln V was on average 1.0 eV from the measured one and its dE/dP 7 meV per GPa, though a soft crystal's error per GPa can be many times that, and those tests say nothing of a magnet's slopes."}, "notes": ["The remaining notes are on the crystal's structure and ground state.", "In our tests on five chlorides and bromides, the gap in r²SCAN with a U was up to 1.5 eV too narrow. We have tested no fluoride, whose gap may be several eV too narrow.", "r²SCAN+U can choose the wrong magnetic order, or give one to a crystal that really has none."], "caution": "Some of these results are doubtful; see the notes after them.", "values": {"gap_slope_with_pressure_meV_per_GPa": -3.0, "gap_slope_with_log_volume_eV": 0.12, "least_direct_gap_slope_with_log_volume_eV": -0.05, "log_moment_slope_with_log_volume": 0.04, "hydrostatic_bulk_modulus_GPa": 39.3}, "structure": {"cell": {"a": 5.992, "b": 6.152, "c": 10.617, "beta": 122.5}, "sites": [["K", "2a", 0, 0, 0], ["K", "4e", 0.262, 0.0472, 0.7528], ["Mn", "2d", 0.5, 0, 0.5], ["F", "4e", 0.1907, 0.0365, 0.2775], ["F", "4e", 0.2851, 0.6649, 0.041], ["F", "4e", 0.3911, 0.2439, 0.0502]], "relaxed_in": "r²SCAN+U (U = 1.7 eV on Mn)", "starting_structure": "a guess, made by putting other elements into a known structure and scaling its cell"}, "ground_state": {"method": "r²SCAN+U", "program": "dft", "energy_above_hull_meV_per_atom": 0, "band_gap_eV": 1.74, "magnetic_order": "ferromagnetic", "kind_of_order_is_decided_in_this_method": false}, "notes_on_the_results": {"notes": ["With 2% less and more volume (steps of 0.02 in ln V), and the shape and atoms relaxed, in the same magnetic order, the pressure changes by +0.80 and −0.77 GPa, which is a bulk modulus of 39.3 GPa. Each 1% of volume changes a by 0.59%, b by 0.24% and c by 0.11%, and the angles too.", "The r²SCAN+U gap changes by −1 meV when squeezed and by +4 meV when stretched, so dE/d ln V is 0.12 eV and dE/dP is −3.0 meV per GPa. The two sides differ, so that slope is rough.", "The least direct gap changes by +2 meV when squeezed and by 0 meV when stretched, so its dE/d ln V is −0.05 eV and its dE/dP is 1.3 meV per GPa. The two sides differ, so that slope is rough.", "The integral of the spin density's size, which is 0.42 μB per atom, changes by −0.07% when squeezed and by +0.08% when stretched, so d ln m/d ln V is 0.04. The net moment doesn't change.", "A slope of under 1 eV in the volume is within the method's error, so even its sign is unsure.", "The remaining notes are on the crystal's structure and ground state.", "Learned potentials relaxed some other structures of this formula and put them higher, and DFT didn't calculate them, so one may still be lower.", "The magnetic order is undecided, since the lowest states are too close to rank with confidence."]}, "run_times": {"this_property": ["r²SCAN+U relaxation in a fixed cell, 9 runs (20 atoms, 120 k-points, spin-polarised): from 31 s (2 steps) to 2.1 min (6 steps) on 16 vCPUs (Intel Xeon), summing to 11 min.", "r²SCAN+U single point with band energies, 3 runs (20 atoms, 120 k-points, spin-polarised): from 38 s (bands at 51 k-points) to 49 s (bands at 52 k-points) on 16 vCPUs (Intel Xeon), summing to 2.1 min.", "Together these used 3.4 vCPU-hours."]}}